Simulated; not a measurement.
{"formula": "PbZrO3", "space_group": "R-3", "property": "Seebeck coefficient against doping and temperature", "of": {"carriers": "electrons"}, "method": {"name": "Boltzmann equation at a constant relaxation time, on HSE06's bands with spin–orbit coupling, as our own script fitted them to its levels and r²SCAN's", "program": "The DFT code and BoltzTraP2 26.3.1", "known_error": "In our only tests with gaps over 1 eV in r²SCAN, on three oxides and TiCoSb, whose gaps reach 2.2 eV, it fell short of all 14 measured coefficients, typically by a third."}, "notes": ["BoltzTraP2 interpolated the bands from 417 k-points that symmetry leaves distinct, and misses further points near the edges by about 1 meV.", "Each mass is that of one parabolic band with as many electrons and the same conductivity or Seebeck coefficient.", "The values without an axis are for grains of all orientations side by side.", "While one sign of carrier conducts, the coefficient depends on how the relaxation time changes with energy, and not on its length. The second set of values has scattering in proportion to the density of states, which in doped crystals missed measurements by more, nearly always falling short, and sometimes had the wrong sign.", "The highest power factor is sought among the dopings of 10¹⁷ to 10²¹ per cm³ that give the coefficient the carriers' own sign, and leave the Fermi level within 0.5 eV of the gap.", "Doping only moves the Fermi level in the static crystal's bands, which is crude at 10²¹ per cm³. Phonon drag and polarons are left out, and whether the crystal can be so doped or so heated isn't calculated.", "The remaining notes are on the crystal's structure and ground state.", "The gap in r²SCAN+rVV10 is typically 20 to 30% too narrow, by our tests.", "With spin–orbit coupling a gap in r²SCAN+rVV10 is usually too narrow, so it needn't be nearer the real one than the gap without."], "caution": "The crystal's structure or ground state is in some doubt; see the notes after the results.", "structure": {"cell": {"a": 5.561, "c": 18.403}, "sites": [["Pb", "6c", 0, 0, 0.1203], ["Zr", "6c", 0, 0, 0.3367], ["O", "18f", 0.0042, 0.3652, 0.939]], "relaxed_in": "r²SCAN+rVV10", "starting_structure": "a calculated one from the Alexandria database"}, "values": {"net_doping_per_cm3": [1e+18, 1e+19, 1e+20, 1e+21], "seebeck_coefficient_microvolt_per_K": {"300 K": [-683, -484, -288, -106], "600 K": [-749, -551, -353, -158], "900 K": [-779, -581, -382, -184]}, "seebeck_coefficient_with_scattering_by_density_of_states_microvolt_per_K": {"300 K": [-646, -448, -255, -86], "600 K": [-723, -525, -328, -137], "900 K": [-759, -561, -363, -167]}, "seebeck_coefficient_by_axis_microvolt_per_K": {"a": {"300 K": [-683, -485, -288, -103], "600 K": [-745, -547, -348, -152], "900 K": [-773, -574, -376, -176]}, "c": {"300 K": [-681, -483, -288, -117], "600 K": [-767, -569, -372, -181], "900 K": [-803, -605, -406, -209]}}, "conductivity_over_relaxation_time_1e18_per_ohm_m_s": {"300 K": [0.022, 0.22, 2.2, 20], "600 K": [0.019, 0.19, 1.9, 18], "900 K": [0.017, 0.16, 1.6, 15]}, "conductivity_over_relaxation_time_by_axis_1e18_per_ohm_m_s": {"a": {"300 K": [0.027, 0.27, 2.7, 24], "600 K": [0.023, 0.23, 2.3, 21], "900 K": [0.019, 0.19, 1.9, 18]}, "c": {"300 K": [0.012, 0.12, 1.2, 11], "600 K": [0.011, 0.11, 1.1, 11], "900 K": [0.011, 0.11, 1.1, 10]}}, "fermi_level_above_the_conduction_band_bottom_eV": {"300 K": [-0.15, -0.08, -0.02, 0.07], "600 K": [-0.34, -0.22, -0.1, 0.04], "900 K": [-0.55, -0.38, -0.19, 0.01]}, "conductivity_mass_in_electron_masses": {"300 K": [1.3, 1.3, 1.3, 1.4], "600 K": [1.5, 1.5, 1.5, 1.6], "900 K": [1.7, 1.7, 1.7, 1.8]}, "seebeck_mass_in_electron_masses": {"300 K": [4.3, 4.3, 4.3, 3.8], "600 K": [3.6, 3.6, 3.6, 3.3], "900 K": [3.0, 3.0, 3.0, 2.8]}, "highest_power_factor_over_relaxation_time_1e10_W_per_m_K2_s": {"300 K": 25, "600 K": 45, "900 K": 52}, "doping_at_that_power_factor_per_cm3": {"300 K": 4e+20, "600 K": 8e+20, "900 K": 1e+21}, "seebeck_coefficient_at_that_power_factor_microvolt_per_K": {"300 K": -165, "600 K": -177, "900 K": -187}, "gap_of_these_bands_eV": 3.63}, "ground_state": {"method": "r²SCAN+rVV10", "program": "dft", "energy_above_hull_meV_per_atom": 89, "magnetic_order": "none"}, "notes_on_the_results": {"notes": ["The bands are r²SCAN's, corrected by a fit to HSE06's own levels at 48 k-points. Near the edges the fit misses a point that is left out of it by about 1 meV, on average.", "The bands have a gap of 3.63 eV, against a gap of 3.05 eV in r²SCAN with spin–orbit coupling.", "Within 0.3 eV of their bottom, the conduction bands have minima at a point near k = (0.56, −0.27, 0.26) (6 valleys). Here k is in the reciprocal axes of the conventional cell. Valleys with a barrier of under 15 meV between them count as one.", "The remaining notes are on the crystal's structure and ground state.", "Another structure of this formula, a measured one (COD 2003071) in space group Pbam, lies 63 meV per atom below the crystal."]}, "run_times": {"this_property": ["r²SCAN single point, 2 runs (10 atoms): 7 s (4×4×4 k-mesh) and 10 s (245 k-points) on 4 vCPUs (AMD EPYC).", "r²SCAN single point with band energies, 3 runs (10 atoms, 4×4×4 k-mesh): from 10 s (bands at 62 k-points) to 15 s (bands at 69 k-points) on 4 vCPUs (AMD EPYC), summing to 36 s.", "r²SCAN+SOC single point with band energies, 8 runs (10 atoms, 4×4×4 k-mesh): from 4 s (bands at 5 k-points) to 21 s (bands at 43 k-points) on 16 vCPUs, summing to 79 s.", "Gaussian-process model of a hybrid's correction to the bands, 3 runs: 1 to 2 s each on 4 vCPUs (Intel Xeon), summing to 4 s.", "HSE06+SOC single point with band energies, 2 runs (10 atoms, 25 k-points, light settings): 60 s (bands at 19 k-points) and 2.9 min (bands at 24 k-points) on 16 vCPUs.", "BoltzTraP2, band interpolation and Boltzmann transport (10 atoms, 4 bands, 417 irreducible k-points): 4 s on 4 vCPUs (Intel Xeon).", "BoltzTraP2, band interpolation and search for valleys (10 atoms, 4 bands, 417 irreducible k-points): 3 s on 4 vCPUs (Intel Xeon).", "Together these used 87 vCPU-minutes."]}}